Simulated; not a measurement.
{"formula": "Ta4SiC2P", "space_group": "P-6m2", "property": "orbital make-up of the electronic states", "method": {"name": "r²SCAN, with Löwdin's projections of the states", "program": "our DFT code", "known_error": "In our tests on 61 crystals, our DFT code and VASP agreed within 0.05 eV on a centre and 1 point on a share nine times in ten, but another choice of orbitals often changes a share by 10 to 60% of itself, and typically moves a centre by 0.1 eV, or by 0.3 for an early metal's d and 0.7 for a metal's p."}, "notes": ["Our DFT code projects the states on free atoms' orbitals, made orthogonal by Löwdin's method, and our own script averages over energy, so counts and shares are approximate.", "A shell's centre is the mean energy of the middle 80% of its filled states, over all its element's atoms, and its marks are the means around their 10% and 90% points. Its count includes its share of the bonds, so a formally empty shell has one too.", "Energies are from the Fermi level, and states are counted down to −17 eV. A shell may have gaps between its marks, so its centre is a mean and needn't be a level. Weight in a distant band can pull a mark far out, and the centre too.", "Densities of states are of both spins, and are converged to about 5%, except beside narrow peaks and in dips. Those at the Fermi level are averaged over about 0.1 eV, so beside a steep edge they take in its tail.", "The rest of the states lies in shells that aren't named, such as most elements' outer s, or in no orbital, as between the atoms. Most metals' empty p shells aren't projected on, so their neighbours' counts and shares take in part of that weight.", "These states are calculated without spin–orbit coupling, which would split Ta 5d."], "values": {"filled_shells": {"Ta 5d": {"electrons_per_atom": 4.0, "centre_eV": -4.1, "lower_mark_eV": null, "upper_mark_eV": -0.9}, "Si 3p": {"electrons_per_atom": 2.9, "centre_eV": -3.48, "lower_mark_eV": -7.1, "upper_mark_eV": -0.9}, "C 2p": {"electrons_per_atom": 3.3, "centre_eV": -5.25, "lower_mark_eV": -7.2, "upper_mark_eV": -3.4}, "P 3p": {"electrons_per_atom": 3.7, "centre_eV": -4.75, "lower_mark_eV": -7.3, "upper_mark_eV": -2.2}}, "states_at_the_fermi_level_per_eV_per_atom": 0.25, "mean_states_per_eV_per_atom_in_ranges_from_the_fermi_level": {"−1.5 to 0 eV": 0.29, "−0.3 to 0 eV": 0.23, "0 to 0.3 eV": 0.27, "0 to 1.5 eV": 0.39}, "shares_at_the_fermi_level_percent": {"Ta 5d": 79, "C 2p": 6, "Si 3p": 6, "P 3p": 4, "the rest": 5}, "states_at_the_fermi_level_per_eV_per_atom_of_its_element": {"Ta 5d": 0.4, "Si 3p": 0.11, "C 2p": 0.063, "P 3p": 0.074}}, "structure": {"cell": {"a": 3.27, "c": 11.758}, "sites": [["Ta", "2g", 0, 0, 0.3534], ["Ta", "2h", "1/3", "2/3", 0.1556], ["Si", "1a", 0, 0, 0], ["C", "2i", "2/3", "1/3", 0.2534], ["P", "1d", "1/3", "2/3", 0.5]], "relaxed_in": "r²SCAN", "starting_structure": "a calculated one from the Open Quantum Materials Database"}, "ground_state": {"method": "r²SCAN", "program": "our DFT code", "energy_above_hull_meV_per_atom": 45, "magnetic_order": "none"}, "notes_on_the_results": {"notes": ["Part of Ta 5d lies far down, among the s bands, which pull its lower mark down to −9.5 eV, so that isn't given as a value.", "Within 1.5 eV of the Fermi level the density of states, per eV and atom and averaged over about 0.1 eV, is highest (0.67) at the upper end of that range. Within 1.5 eV of the Fermi level it is lowest (0.18) at −1.45 eV."]}, "run_times": {"this_property": ["Our DFT code, r²SCAN single point with density of states (8 atoms, 507 k-points, 3,174-point k-mesh for the density of states): 45 s on 4 vCPUs (AMD EPYC)."]}}